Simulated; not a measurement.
{"formula": "SrCuZnGe2", "space_group": "I-4m2", "property": "relaxed structure and formation energy", "method": {"name": "r²SCAN", "program": "dft", "known_error": "On alloys and other crystals with few anions or none in our tests, it missed measured formation enthalpies by 0.05 eV per atom and volumes by 1.5% on average. Its competing phases and elements may have used any of our builds. Put on one zero, their energies agreed within 0.13 meV per atom in nine of ten, but about one magnetic run in fifty ended in another state."}, "notes": ["A learned potential took the relaxation's first steps, and DFT finished it. No distortion of lower symmetry was looked for, except any that an order of spins or orbitals brings, so the crystal may be unstable against one.", "The hull is built from a list of measured and predicted phases of these elements, in the same method. Most of those were relaxed by a learned potential and then loosely by DFT, which in a few left the potential's cell as it was.", "In our tests the cohesive energies of 22 transition metals missed by 0.4 eV per atom on average, and a compound carries its elements' errors in proportion.", "The states at the Fermi level are averaged over about 0.1 eV.", "The formation energy is relative to fcc Sr (ferromagnetic in r²SCAN, unlike the real metal; the moments lower that metal by about 8 meV per Sr atom), fcc Cu, hcp Zn and diamond Ge.", "Our list of phases has no other structure of this formula, so none was compared."], "structure": {"cell": {"a": 4.257, "c": 10.572}, "sites": [["Sr", "2a", 0, 0, 0], ["Cu", "2c", 0, 0.5, 0.25], ["Zn", "2d", 0, 0.5, 0.75], ["Ge", "4e", 0, 0, 0.3796]], "relaxed_in": "r²SCAN", "before_relaxation": {"source": "a calculated one from the Alexandria database", "space_group": "I-4m2", "cell": {"a": 4.311, "c": 10.644}, "sites": [["Sr", "2a", 0, 0, 0], ["Cu", "2c", 0, 0.5, 0.25], ["Zn", "2d", 0, 0.5, 0.75], ["Ge", "4e", 0, 0, 0.3788]]}}, "values": {"formation_energy_eV_per_atom": -0.426, "energy_above_hull_meV_per_atom": 0, "cohesive_energy_eV_per_atom": 3.41, "band_gap_eV": 0.0, "states_at_fermi_level_per_eV_per_atom": 0.22, "unenhanced_sommerfeld_coefficient_mJ_per_K2_per_mol_of_atoms": 0.51, "density_g_per_cm3": 6.27, "volume_Å3_per_atom": 19.16, "magnetic_order": "none", "dimensions_of_bonding": 3, "is_polar": false, "nearest_neighbours_Å": {"Cu–Ge": 2.53, "Zn–Ge": 2.53, "Sr–Ge": 3.27}, "neighbours": {"Sr": "8 Ge at 3.27 Å, 4 Cu at 3.39 Å and 4 Zn at 3.39 Å", "Cu": "4 Ge at 2.53 Å, 4 Zn at 3.01 Å and 4 Sr at 3.39 Å", "Zn": "4 Ge at 2.53 Å, 4 Cu at 3.01 Å and 4 Sr at 3.39 Å", "Ge": "2 Cu at 2.53 Å, 2 Zn at 2.53 Å, 1 Ge at 2.55 Å and 4 Sr at 3.27 Å"}, "lowest_mixture_of_other_formulas": [{"formula": "SrCu2Ge2", "space_group": "I4/mmm", "share_of_atoms": 0.5, "formation_energy_eV_per_atom": -0.403, "structure_is_from": "the Materials Project"}, {"formula": "SrZn2Ge2", "space_group": "I4/mmm", "share_of_atoms": 0.5, "formation_energy_eV_per_atom": -0.42, "structure_is_from": "the Materials Project"}], "energy_above_that_mixture_meV_per_atom": -15}, "notes_on_the_results": {"notes": ["The relaxed crystal is itself among the listed phases, one from OQMD.", "No lower state came from starting with parallel spins."]}, "run_times": {"relaxation_and_ground_state": ["The learned potential PET-MAD, first guess at the structure, which DFT may not use (5 atoms): 11 s on 4 vCPUs (AMD EPYC).", "r²SCAN single point, 5 runs (5 atoms): from 7 s (400 k-points, light settings) to 13 s (864 k-points) on 4 vCPUs (AMD EPYC), summing to 48 s.", "r²SCAN relaxation, 2 runs (5 atoms, 5 steps): 16 s (400 k-points) and 22 s (864 k-points) on 4 vCPUs (AMD EPYC).", "r²SCAN single point with band energies (5 atoms, 512 k-points, bands at 187 k-points): 20 s on 4 vCPUs (AMD EPYC).", "Together these used 7.8 vCPU-minutes."]}}